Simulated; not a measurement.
{"formula": "Mg6Pd5Bi", "space_group": "Immm", "property": "plasma frequency and Fermi velocity", "method": {"name": "r²SCAN", "program": "The DFT code and BoltzTraP2 26.3.1", "known_error": "In our tests on 28 metals, its plasma frequencies missed the measured ones by 13% in the median and were mostly too high, most of all in the magnets Fe and FeSn, at 1.7 and 2.6 times the measured."}, "notes": ["BoltzTraP2 interpolated the bands from 3112 irreducible k-points. The sums over the Fermi surface are at 300 K, without spin–orbit coupling. The plasma frequency is Drude's, unscreened. All electrons are taken to have one mean free path λ, which isn't calculated. Correlations that make electrons heavier are left out."], "structure": {"cell": {"a": 4.459, "b": 6.859, "c": 13.483}, "sites": [["Mg", "4g", 0, 0.2165, 0], ["Mg", "8l", 0, 0.2676, 0.3254], ["Pd", "2b", 0, 0.5, 0.5], ["Pd", "4i", 0, 0, 0.1696], ["Pd", "4j", 0.5, 0, 0.3355], ["Bi", "2c", 0.5, 0.5, 0]], "relaxed_in": "r²SCAN", "starting_structure": "a calculated one from the Alexandria database"}, "values": {"plasma_frequency_eV": 5.17, "rms_fermi_velocity_1e5_m_per_s": 7.61, "resistivity_times_mean_free_path_1e-16_ohm_m2": 14.6, "lowest_plasma_frequency_eV": 4.83, "highest_plasma_frequency_eV": 5.47, "resistivity_times_mean_free_path_along_best_axis_1e-16_ohm_m2": 13.3, "resistivity_times_mean_free_path_along_worst_axis_1e-16_ohm_m2": 16.4}, "ground_state": {"method": "r²SCAN", "program": "dft", "energy_above_hull_meV_per_atom": 65, "magnetic_order": "none"}, "notes_on_the_results": {"notes": ["The plasma frequency is 5.47 eV along b, 5.19 along a and 4.83 along c, with a root mean square of 5.17. On their own k-mesh, these sums have 0.30 states per eV and atom at the Fermi level.", "The resistivity times λ is 13.3 × 10⁻¹⁶ Ω m² along b, 14.5 along a and 16.4 along c, with a harmonic mean of 14.6."]}, "run_times": {"this_property": ["r²SCAN single point with band energies, 11 runs (12 atoms, 243 k-points): from 9 s (bands at 77 k-points) to 30 s (bands at 1,038 k-points) on 16 vCPUs (AMD EPYC), summing to 3.7 min.", "BoltzTraP2, band interpolation and Boltzmann transport, 5 runs (12 atoms): from 7 s (5 bands, 77 irreducible k-points) to 58 s (6 bands, 3,112 irreducible k-points) on 4 vCPUs (Intel Xeon), summing to 1.7 min.", "Together these used 66 vCPU-minutes."]}}